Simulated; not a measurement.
{"formula": "CsClO2", "space_group": "Cmcm", "property": "relaxed structure and formation energy", "method": {"name": "r²SCAN", "program": "dft", "known_error": "On oxides and halides in our tests, it missed measured formation enthalpies by 0.07 eV per atom and volumes by 1% on average. Its competing phases and elements may have used any of our builds. Put on one zero, their energies agreed within 0.13 meV per atom in nine of ten, but about one magnetic run in fifty ended in another state."}, "notes": ["A learned potential took the relaxation's first steps, and DFT finished it. No distortion of lower symmetry was looked for, except any that an order of spins or orbitals brings, so the crystal may be unstable against one.", "The hull is built from a list of measured and predicted phases of these elements, in the same method. Most of those were relaxed by a learned potential and then loosely by DFT, which in a few left the potential's cell as it was.", "The formation energy is relative to bcc Cs, Cl₂ molecules and O₂ molecules.", "Our list of phases has no other structure of this formula, so none was compared.", "The gap in r²SCAN is typically 20 to 30% too narrow, by our tests."], "values": {"formation_energy_eV_per_atom": -0.78, "energy_above_hull_meV_per_atom": 358, "cohesive_energy_eV_per_atom": 2.7, "band_gap_eV": 2.85, "gap_is_direct": false, "least_direct_gap_eV": 3.19, "density_g_per_cm3": 3.6, "volume_Å3_per_atom": 23.1, "magnetic_order": "none", "dimensions_of_bonding": 3, "is_polar": false, "nearest_neighbours_Å": {"Cl–O": 1.57, "Cs–O": 3.13}, "neighbours": {"Cs": "8 O (4 at 3.13 and 4 at 3.31 Å)", "Cl": "2 O at 1.57 Å (109° apart)", "O": "1 Cl at 1.57 Å and 4 Cs (2 at 3.13 and 2 at 3.31 Å)"}, "lowest_mixture_of_other_formulas": [{"formula": "O2", "space_group": "C2/m", "share_of_atoms": 0.5, "formation_energy_eV_per_atom": -0.028, "structure_is_from": "the Materials Project"}, {"formula": "CsCl", "space_group": "Pm-3m", "share_of_atoms": 0.5, "formation_energy_eV_per_atom": -2.248, "structure_is_from": "the Materials Project"}], "energy_above_that_mixture_meV_per_atom": 358}, "structure": {"cell": {"a": 6.571, "b": 6.642, "c": 8.469}, "sites": [["Cs", "4a", 0, 0, 0], ["Cl", "4c", 0, 0.4667, 0.25], ["O", "8g", 0.1951, 0.3298, 0.25]], "relaxed_in": "r²SCAN", "before_relaxation": {"source": "a calculated one from the Materials Project", "space_group": "Cmcm", "cell": {"a": 6.768, "b": 6.844, "c": 8.574}, "sites": [["Cs", "4a", 0, 0, 0], ["Cl", "4c", 0, 0.4758, 0.25], ["O", "8g", 0.1919, 0.3431, 0.25]]}}, "notes_on_the_results": {"notes": ["The relaxed crystal is itself among the listed phases, one from the Materials Project, and the Materials Project or the COD lists a sample in its space group.", "No moments survive from a start with parallel spins.", "The band gap is indirect, from Γ to the zone-boundary point k = (0, 1, 0). The least direct gap lies at the zone-boundary point k = (0, 1, 0). Here k is in the reciprocal axes of the conventional cell."]}, "run_times": {"relaxation_and_ground_state": ["r²SCAN single point, 2 runs (8 atoms): 5 s (192 k-points) and 8 s (75 k-points, spin-polarised) on 4 vCPUs.", "r²SCAN relaxation (8 atoms, 75 k-points, 6 steps): 7 s on 4 vCPUs (AMD EPYC 9R45).", "r²SCAN single point with band energies, 2 runs (8 atoms, 75 k-points): 11 s (bands at 8 k-points) and 24 s (bands at 78 k-points) on 4 vCPUs (Intel Xeon).", "Together these used 3.7 vCPU-minutes."]}}